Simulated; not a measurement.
{"formula": "Tl3TeF", "space_group": "Pm-3m", "property": "relaxed structure and formation energy", "method": {"name": "r²SCAN+rVV10", "program": "our DFT code"}, "notes": ["A learned potential took the relaxation's first steps, and DFT finished it. No distortion of lower symmetry was looked for, except any that an order of spins or orbitals brings, so the crystal may be unstable against one.", "The values with spin–orbit coupling rest on a further run, with no atom moved. All the others leave it out. In our tests on six compounds, our DFT code and VASP differed by 0.01 eV per atom on average in the coupling's effect on the formation energy.", "The hull is built from a list of measured and predicted phases of these elements, in the same method. Most of those were relaxed by a learned potential and then loosely by DFT, which in a few left the potential's cell as it was.", "Without spin–orbit coupling, which lowers free atoms of Tl, Pb, Bi and Po, the cohesive energy is too high.", "The formation energy is relative to hcp Tl, trigonal Te and F₂ molecules.", "Our list of phases has no other structure of this formula, so none was compared.", "With spin–orbit coupling a gap in r²SCAN+rVV10 is usually too narrow, so it needn't be nearer the real one than the gap without."], "caution": "Some of these results are doubtful; see the notes after them.", "values": {"formation_energy_eV_per_atom": -0.907, "energy_above_hull_meV_per_atom": 54, "cohesive_energy_eV_per_atom": 3.0, "band_gap_eV": 0.28, "gap_is_direct": false, "least_direct_gap_eV": 0.94, "density_g_per_cm3": 8.8, "volume_Å3_per_atom": 28.68, "magnetic_order": "none", "formation_energy_with_spin_orbit_eV_per_atom": -0.823, "band_gap_with_spin_orbit_eV": 0.09, "least_direct_gap_with_spin_orbit_eV": 0.69, "dimensions_of_bonding": 3, "is_polar": false, "nearest_neighbours_Å": {"Tl–F": 2.62, "Tl–Te": 3.7}, "neighbours": {"Tl": "2 F at 2.62 Å (180° apart), 8 Tl at 3.70 Å and 4 Te at 3.70 Å [TlF₂Te₄ octahedron]", "Te": "12 Tl at 3.70 Å", "F": "6 Tl at 2.62 Å"}, "lowest_mixture_of_other_formulas": [{"formula": "Tl2Te", "space_group": "C2/c", "share_of_atoms": 0.6, "formation_energy_eV_per_atom": -0.342, "structure_is_from": "the Materials Project"}, {"formula": "TlF", "space_group": "Pbcm", "share_of_atoms": 0.4, "formation_energy_eV_per_atom": -1.889, "structure_is_from": "the Materials Project"}], "energy_above_that_mixture_meV_per_atom": 54}, "structure": {"cell": {"a": 5.234}, "sites": [["Tl", "3c", 0, 0.5, 0.5], ["Te", "1a", 0, 0, 0], ["F", "1b", 0.5, 0.5, 0.5]], "relaxed_in": "r²SCAN+rVV10", "before_relaxation": {"source": "a calculated one from the Alexandria database", "space_group": "Pm-3m", "cell": {"a": 5.352}, "sites": [["Tl", "3c", 0, 0.5, 0.5], ["Te", "1a", 0, 0, 0], ["F", "1b", 0.5, 0.5, 0.5]]}}, "notes_on_the_results": {"notes": ["With a gap as narrow as this crystal's, r²SCAN+rVV10 can put the wrong valley lowest, as it does in Ge.", "Through its 4 Te and 2 F, Tl shares faces with 8 Tl, edges with 4 Tl, and corners with 22 Tl (Tl–F/Te–Tl 120 to 180°).", "No moments survive from a start with parallel spins.", "The band gap is indirect, from X to M. The least direct gap lies at M.", "In r²SCAN+rVV10, a gap as narrow as this crystal's is often half the real one, or less."], "on_the_method": {"known_error": "On compounds with a large volume per atom in our tests, it missed measured formation enthalpies by 0.06 eV per atom and volumes by 1.7% on average. Its competing phases and elements may have used any of our builds. Put on one zero, their energies agreed within 0.13 meV per atom in nine of ten, but about one magnetic run in fifty ended in another state."}}, "run_times": {"relaxation_and_ground_state": ["The learned potential PET-MAD, first guess at the structure, which DFT may not use (5 atoms): 15 s on 4 vCPUs (AMD EPYC).", "Our DFT code, r²SCAN+rVV10 single point, 4 runs (5 atoms): from 4 s (5×5×5 k-mesh, light settings) to 7 s (54 k-points, spin-polarised) on 4 vCPUs (Intel Xeon), summing to 21 s.", "Our DFT code, r²SCAN+rVV10 relaxation, 3 runs (5 atoms): from 7 s (128 k-points, 4 steps) to 10 s (54 k-points, 5 steps) on 4 vCPUs (Intel Xeon), summing to 25 s.", "Our DFT code, r²SCAN+rVV10 single point with band energies, 2 runs (5 atoms, 256 k-points): 5 s (bands at 8 k-points) and 6 s (bands at 44 k-points) on 4 vCPUs (Intel Xeon).", "Our DFT code, r²SCAN+rVV10+SOC single point with band energies (5 atoms, 5×5×5 k-mesh, bands at 8 k-points): 9 s on 4 vCPUs (Intel Xeon).", "Our DFT code, r²SCAN+rVV10+SOC single point with band energies (5 atoms, 5×5×5 k-mesh, with a search for the band edges over many further k-points): 8 s on 16 vCPUs (Intel Xeon).", "Together these used 7.5 vCPU-minutes."]}}